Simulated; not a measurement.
{"formula": "Mg3ZnO4", "space_group": "P4/mmm", "property": "lattice thermal conductivity", "of": {"temperature_K": 300}, "method": {"name": "the phonons' Boltzmann equation with three-phonon, four-phonon and isotope scattering, and wave-like tunnelling between branches, on forces from r²SCAN", "program": "The DFT code, phono3py 4.13 and FourPhonon 1.3, with our own scripts for the force constants", "known_error": "In our test of r²SCAN near 300 K on 44 crystals that are bonded in three dimensions, it lay typically 13% above single crystals' measured values and 50% above polycrystals', and one in ten was off by a factor of 2."}, "notes": ["Mg and Zn are ordered here on sites with like surroundings, over which a real sample may mix them at random. The conductivity is the ordered model's. Scattering by disorder is left out, so the disordered alloy's may be several times lower, above all where it mixes unlike masses.", "The conductivity is a mean over directions, for the perfect lattice as it is at 0 K, whether or not that survives to this temperature.", "The force constants were fitted to the forces in 90 randomly displaced supercells, with Born charges found by perturbation theory with r²SCAN.", "The strongest bonds set the cubic forces' share, which says little of a loosely held atom.", "The carriers' medians are weighted by the heat that each mode carries, and that of the free path needn't be the product of the other two. These medians follow whichever modes still carry the heat, so more scattering can raise them.", "Branches are counted from the lowest at each wavevector.", "The phonons' mesh has 1,445 wavevectors, and a listed mode's share of the heat is that of all its equivalent wavevectors together. The modes nearest Γ also stand for the longer waves that the mesh misses, so their shares, and those of the lowest frequencies, depend on the mesh.", "Tunnelling between branches is in the conductivity, and is left out of the shares of the heat and of the medians. Tunnelling isn't calculated again for any figure in grains, with one isotope or without four-phonon scattering.", "The grains' walls are taken to scatter every phonon.", "Wavevectors q are in the reciprocal axes of the conventional cell.", "The remaining notes are on the crystal's structure and ground state.", "The gap in r²SCAN is typically 20 to 30% too narrow, by our tests."], "structure": {"cell": {"a": 2.987, "c": 8.439}, "sites": [["Mg", "1a", 0, 0, 0], ["Mg", "2h", 0.5, 0.5, 0.2505], ["Zn", "1b", 0, 0, 0.5], ["O", "1c", 0.5, 0.5, 0], ["O", "1d", 0.5, 0.5, 0.5], ["O", "2g", 0, 0, 0.2476]], "relaxed_in": "r²SCAN", "starting_structure": "a calculated one from the Alexandria database"}, "values": {"conductivity_W_per_m_K": 20, "conductivity_by_axis_W_per_m_K": {"a": 22, "b": 22, "c": 16}, "isotopically_pure_conductivity_W_per_m_K": 21, "conductivity_in_100_nm_grains_W_per_m_K": 10, "lattice_thermal_diffusivity_mm2_per_s": 5.9, "isochoric_heat_capacity_MJ_per_m3_K": 3.38, "heat_carriers": {"median_free_path_nm": 68, "median_speed_km_per_s": 5.0, "median_lifetime_ps": 15, "percent_of_heat_capacity_that_carries_half_the_heat": 0.32}, "frequency_below_which_heat_is_carried_cm-1": {"50%": 87, "90%": 354}, "percent_of_heat_by_frequency_cm-1": {"0 to 50": 22, "50 to 100": 33, "100 to 150": 10, "150 to 200": 5, "200 to 250": 6, "250 to 300": 8, "300 to 350": 5, "350 to 400": 4, "400 to 450": 3, "over 450": 3}, "percent_of_heat_by_branch": {"1": 16, "2": 36, "3": 13, "4": 5, "5": 5, "6": 3, "7 to 24": 22}, "modes_that_carry_the_most_heat": [{"branch": 2, "at": "q = (1/17, 0, 0)", "equivalent_wavevectors": 4, "frequency_cm-1": 36, "speed_km_per_s": 5.5, "lifetime_ps": 250, "percent_of_heat": 9.8}, {"branch": 2, "at": "q = (0, 0, 1/5)", "equivalent_wavevectors": 2, "frequency_cm-1": 44, "speed_km_per_s": 5.4, "lifetime_ps": 230, "percent_of_heat": 5.7}, {"branch": 1, "at": "q = (0, 0, 1/5)", "equivalent_wavevectors": 2, "frequency_cm-1": 44, "speed_km_per_s": 5.4, "lifetime_ps": 230, "percent_of_heat": 5.7}, {"branch": 1, "at": "q = (1/17, 1/17, 0)", "equivalent_wavevectors": 4, "frequency_cm-1": 50, "speed_km_per_s": 5.1, "lifetime_ps": 150, "percent_of_heat": 4.5}, {"branch": 2, "at": "q = (1/17, 1/17, 0)", "equivalent_wavevectors": 4, "frequency_cm-1": 50, "speed_km_per_s": 5.3, "lifetime_ps": 130, "percent_of_heat": 4.1}, {"branch": 2, "at": "q = (1/17, 1/17, 1/5)", "equivalent_wavevectors": 8, "frequency_cm-1": 66, "speed_km_per_s": 5.1, "lifetime_ps": 71, "percent_of_heat": 4.1}, {"branch": 3, "at": "q = (1/17, 0, 0)", "equivalent_wavevectors": 4, "frequency_cm-1": 57, "speed_km_per_s": 8.4, "lifetime_ps": 44, "percent_of_heat": 4.0}, {"branch": 3, "at": "q = (1/17, 0, 1/5)", "equivalent_wavevectors": 8, "frequency_cm-1": 89, "speed_km_per_s": 8.0, "lifetime_ps": 19, "percent_of_heat": 3.1}], "heat_capacity_weighted_anharmonic_linewidth_percent_of_frequency": 1.5, "cubic_forces_at_classical_thermal_displacements_percent_of_harmonic": 13, "four_phonon_percent_of_heat_carrying_phonons_scattering": 8, "tunnelling_percent_of_conductivity": 3}, "ground_state": {"method": "r²SCAN", "program": "dft", "energy_above_hull_meV_per_atom": 24, "magnetic_order": "none"}, "notes_on_the_results": {"notes": ["The conductivity would be 9% higher without four-phonon scattering, and 1% lower in the relaxation-time approximation.", "Our own correction for the longest sound waves, which phono3py's mesh samples poorly, gives 17% of the conductivity.", "A separate calculation of its harmonic spectrum, by frozen waves, found no imaginary mode at its own wavevectors."]}, "run_times": {"this_property": ["Drawing of randomly displaced supercells: 1 s on 4 vCPUs (AMD EPYC).", "r²SCAN single point, 94 runs: from 6 s (24 atoms, 12 k-points) to 18 s (40 atoms, 18 k-points) on 4 vCPUs (AMD EPYC), summing to 16 min.", "r²SCAN DFPT permittivity and Born charges with their ground state (8 atoms, 128 k-points, 128-point k-mesh for the density and further k-points of its own for the field's response): 11 s on 4 vCPUs (AMD EPYC).", "phono3py and FourPhonon, phonon Boltzmann transport with three-phonon scattering and randomly sampled four-phonon processes, after a fit of force constants to given forces (8 atoms, 1,445 three-phonon q-points): 3.7 min on 16 vCPUs (AMD EPYC).", "Together these used 2.1 vCPU-hours."]}}